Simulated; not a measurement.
{"formula": "TiCl4", "space_group": "P2_1/c", "property": "relaxed structure and ground state", "method": {"name": "RPBE", "program": "dft", "in_general": "The crystal is relaxed with density functional theory in a plane-wave PAW code, using RPBE, a GGA functional, with spin. DFT starts from a learned potential's guess (PET-MAD or PET-OMat) where that lies near the starting structure, and from the starting structure too where the guess goes far. A few collinear magnetic orders are tried wherever a moment survives, and the relaxation keeps the starting symmetry unless such an order lowers it. All this is at 0 K, for perfectly ordered crystals, without zero-point energy, spin–orbit coupling, a Hubbard U or long-range dispersion forces."}, "caution": "Some of these results are doubtful; see the notes after them.", "values": {"volume_Å3_per_atom": 50.32, "density_g_per_cm3": 1.25, "formation_energy_eV_per_atom": -1.669, "band_gap_eV": 3.49, "least_direct_gap_eV": 3.49, "magnetic_order": "none"}, "structure": {"cell": {"a": 11.711, "b": 7.522, "c": 11.747, "beta": 103.45}, "sites": [["Ti", "4e", 0.2478, 0.0632, 0.3413], ["Cl", "4e", 0.0962, 0.0571, 0.1904], ["Cl", "4e", 0.2005, 0.5651, -0.008], ["Cl", "4e", 0.2991, 0.1596, 0.8854], ["Cl", "4e", 0.3955, 0.58, 0.7973]], "relaxed_in": "RPBE", "starting_structure": "a measured one from the Crystallography Open Database", "before_relaxation": {"space_group": "P2_1/c", "cell": {"a": 9.67, "b": 6.474, "c": 9.682, "beta": 102.17}, "sites": [["Ti", "4e", 0.2491, 0.0767, 0.3667], ["Cl", "4e", 0.0686, 0.0749, 0.1911], ["Cl", "4e", 0.1932, 0.5797, 0.0447], ["Cl", "4e", 0.3102, 0.1077, 0.9235], ["Cl", "4e", 0.4228, 0.5833, 0.8043]]}}, "measured": ["Measured at 150 K: a = 9.670 Å, b = 6.474 Å, c = 9.682 Å and β = 102.17° (Dawson et al., Acta Crystallographica E, 2002; COD 2201249). The relaxed volume is 69.9% larger. In the measured cell, the relaxed fractional coordinates put the farthest atom 0.54 Å from its measured place."], "notes_on_the_results": {"notes": ["Relaxed TiCl₄: space group P2_1/c, 20 atoms in the primitive cell, 50.32 Å³ per atom, 1.25 g/cm³", "Neighbours: Ti has 4 Cl at 2.20 Å [TiCl₄ tetrahedron]. Cl1 has 1 Ti at 2.20 Å. Cl2 has 1 Ti at 2.20 Å. Cl3 has 1 Ti at 2.20 Å. Cl4 has 1 Ti at 2.20 Å.", "The strongest bonds, judged by their lengths, form separate TiCl₄ groups, and the shortest contact between those is Cl–Cl at 4.60 Å.", "DFT ends in this structure from a learned potential's guess, which lay near the starting structure.", "Formation energy: −1.669 eV per atom, from hcp Ti (space group P6_3/mmc) and Cl₂ molecules.", "Magnetism: no moments survive from a start with parallel spins.", "Band gap (RPBE): 3.49 eV, direct, at the zone-boundary point k = (0, 0.5, 0). The valence bands are as high at the zone-boundary point k = (0.5, 0, 0), to within 0.01 eV. The conduction bands are as low at the zone-boundary point k = (0, 0.5, 0.5), to within 0.01 eV. Here k is in the reciprocal axes of the conventional cell."], "on_the_method": {"caveats": ["Its layers, chains or molecules are all but unbound in this functional, so its volume probably depends on where the relaxation stopped."]}}, "run_times": {"this_calculation": ["RPBE single point (20 atoms, 18 k-points, spin-polarised): 14 s on 4 vCPUs (AMD EPYC).", "RPBE relaxation, 3 runs (20 atoms): from 4 s (12 k-points, 2 steps) to 18 s (18 k-points, 13 steps) on 16 vCPUs (AMD EPYC), summing to 38 s.", "RPBE single point with band energies, 2 runs (20 atoms, 12 k-points): 11 s (bands at 51 k-points) and 22 s (bands at 58 k-points) on 16 vCPUs (AMD EPYC).", "Together these used 20 vCPU-minutes."]}}